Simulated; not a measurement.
{"material": "Cmcm SrSn(111) on Fm-3m YSe(100)", "family": "joints between two conductors", "design": {"substrate": "YSe", "film": "SrSn", "fit": 1}, "method": "One abrupt interface between two stoichiometric slabs in vacuum, at 0 K, with the film strained to the substrate. Indices are on the axes of each space group's standard setting. Each crystal was relaxed beforehand in r²SCAN+rVV10 in VASP. The learned potential PET-MAD ranked its faces and endings, and with D3 chose the arrangement, and but for magnetic metals and some other magnets set the film's thinning and inner displacements and each slab's far face, which DFT holds as they are. r²SCAN+rVV10 in our DFT code (PAW, 480 eV, dipole correction) relaxed up to 6 Å on each side of the interface, and the same atoms of each slab alone, for up to three pairs of endings. The values are those of the pair with the highest work of separation less the cost of its two cuts, which is the potential's less what the bare slabs gain in DFT.", "check_against_measurements": {"summary": "The works were compared with published values for 30 pairs. The 6 pairs of solid elements, whose values rest on estimated surface energies, were 0.27 J/m² off (root mean square), but the 24 of a metal on a carbide, nitride or boride, mostly measured as liquid drops and then raised by 28% (the median by which the solid metals' calculated surface energies exceed their liquids' measured surface tensions), were 1.3 J/m² too high on average, and their differences hardly beat predicting none (1.15 against 1.26 J/m²). The work functions of 41 faces, nearly all of elements, were 0.31 eV off, and 0.11 eV too low on average. Works between other compounds, and the distance, are unchecked. About a fifth of the library was added after this comparison: most of its magnets, ordered alloys and semimetals, every crystal of over 24 atoms, and those with Pr, Nd or a noble gas.", "properties": {"work of separation": {"bar": "missed, with an error in a change of 1.18 J/m², against a bar of 0.45 and 1.44 for predicting no change", "least_change_taken_as_resolved": "1.45 J/m²"}, "contact potential": {"bar": "missed, with an error in a change of 0.41 eV, against a bar of 0.30 and 0.82 for predicting no change", "least_change_taken_as_resolved": "0.45 eV"}}}, "warnings": ["Nothing tests how far the two crystals would react in time, or whether this interface could be grown. Other faces, endings or oxygen contents can give very different values."], "substrate": {"formula": "YSe", "space_group": "Fm-3m", "lattice_lengths_A": [5.742, 5.742, 5.742], "face": "(100)", "cells_in_the_ending": 1, "outer_planes_before_relaxing": "YSe, YSe at 2.9 Å", "on_the_relaxed_bare_face": "each element's outermost atom lies at a depth of 0.0 Å for Se and 0.5 Å for Y", "bare_work_function_eV": 2.73}, "film": {"formula": "SrSn", "space_group": "Cmcm", "lattice_lengths_A": [5.071, 12.067, 4.5], "face": "(111)", "cells_in_the_ending": 1, "outer_planes_before_relaxing": "SrSn, SrSn at 1.0 Å", "on_the_relaxed_bare_face": "each element's outermost atom lies at a depth of 0.0 Å for Sn and 0.1 Å for Sr", "note": "The lattice lengths are the unstrained crystal's, and the bare levels the strained film's.", "bare_work_function_eV": 3.43}, "fit": "3 cells of SrSn(111) on 8 of YSe(100), with [11-2] along [011], in 131.9 Å² and 128 atoms; the film is strained by +3.7% and −0.2% in the plane and −0.7% along its normal", "values": {"work_of_separation_J_per_m2": 0.94, "shortest_distance_across_A": 3.05, "contact_potential_eV": 0.7}, "standard_errors": {}, "definitions": {"work_of_separation_J_per_m2": "The energy to part the interface into two relaxed slabs, with the film still strained.", "shortest_distance_across_A": "The shortest distance between an atom of the substrate and one of the film.", "contact_potential_eV": "The film's work function less the substrate's, on the bare faces that join."}, "search": ["the learned potential PET-MAD, with D3's dispersion, relaxed 32 placings, and has a work of separation of 0.92 J/m² for this one", "YSe ends, before relaxing and in one cell of its face, in YSe, YSe at 2.9 Å", "SrSn ends, before relaxing and in one cell of its face, in SrSn, SrSn at 1.0 Å"], "other_endings": [], "bonding": "shortest distance across 3.05 Å (Sr–Se, the film's atom first); contacts within 1.17 times their covalent radii and 0.7 Å of both atoms' shortest: Sr–Se 3.8 per nm² at 3.05–3.33 Å, Sn–Y 4.6 per nm² at 3.08–3.56 Å, Sr–Y 2.3 per nm² at 3.82–4.09 Å", "structure": {"cell_A": [[-8.12, 0.0, 0.0], [-4.06, -16.24, 0.0], [0.0, 0.0, 38.4]], "symbols": "Y Se Y Se Y Se Y Se Y Se Y Se Y Se Y Se Y Se Y Se Y Se Y Se Y Se Y Se Y Se Y Se Y Se Y Se Y Se Y Se Y Se Y Se Y Se Y Se Y Se Y Se Y Se Y Se Y Se Y Se Y Se Y Se Y Se Y Se Y Se Y Se Y Se Y Se Y Se Y Se Sn Sr Sr Sn Sn Sr Sr Sn Sn Sr Sr Sn Sn Sr Sr Sn Sn Sr Sr Sn Sn Sr Sr Sn Sn Sr Sr Sn Sn Sr Sr Sn Sn Sr Sr Sn Sn Sr Sr Sn Sn Sr Sr Sn Sn Sr Sr Sn", "substrate_atoms": 80, "positions_from_the_learned_potential_A": [[-8.12, -12.18, 7.12], [-6.09, -10.15, 6.73], [-6.09, -10.16, 9.7], [-8.12, -12.18, 9.84], [-8.12, -12.18, 12.64], [-6.09, -10.15, 12.64], [-6.09, -10.13, 15.51], [-8.12, -12.18, 15.51], [-8.11, -12.09, 18.37], [-6.16, -10.08, 18.38], [-8.12, -8.12, 7.12], [-6.09, -6.09, 6.73], [-6.09, -6.1, 9.7], [-8.12, -8.12, 9.84], [-8.12, -8.12, 12.64], [-6.09, -6.09, 12.64], [-6.09, -6.08, 15.51], [-8.12, -8.1, 15.43], [-8.19, -8.15, 18.17], [-6.06, -6.28, 18.37], [-8.12, -4.06, 7.12], [-6.09, -2.03, 6.73], [-6.09, -2.04, 9.7], [-8.12, -4.06, 9.84], [-8.12, -4.06, 12.64], [-6.09, -2.03, 12.64], [-6.09, -2.02, 15.55], [-8.12, -4.05, 15.53], [-8.05, -4.15, 18.42], [-6.09, -1.95, 18.49], [-4.06, -12.18, 7.12], [-10.15, -10.15, 6.73], [-10.15, -10.16, 9.7], [-4.06, -12.18, 9.84], [-4.06, -12.18, 12.64], [-10.15, -10.15, 12.64], [-10.14, -10.12, 15.4], [-4.05, -12.16, 15.49], [-4.07, -11.98, 18.34], [-10.06, -10.16, 18.15], [-4.06, -8.12, 7.12], [-2.03, -6.09, 6.73], [-2.03, -6.1, 9.7], [-4.06, -8.12, 9.84], [-4.06, -8.12, 12.64], [-2.03, -6.09, 12.64], [-2.03, -6.09, 15.54], [-4.06, -8.1, 15.47], [-3.97, -8.26, 18.28], [-2.07, -6.12, 18.48], [-4.06, -4.06, 7.12], [-2.03, -2.03, 6.73], [-2.03, -2.04, 9.7], [-4.06, -4.06, 9.84], [-4.06, -4.06, 12.64], [-2.03, -2.03, 12.64], [-2.03, -2.02, 15.51], [-4.06, -4.05, 15.63], [-4.2, -4.19, 18.64], [-2.07, -2.1, 18.41], [-4.06, -0.0, 7.12], [-6.09, -14.21, 6.73], [-6.09, -14.22, 9.7], [-4.06, -0.0, 9.84], [-4.06, -0.0, 12.64], [-6.09, -14.21, 12.64], [-6.08, -14.2, 15.49], [-8.12, -16.23, 15.54], [-8.08, -16.13, 18.43], [-6.03, -14.06, 18.35], [-8.12, -0.0, 7.12], [-10.15, -14.21, 6.73], [-10.15, -14.22, 9.7], [-8.12, -0.0, 9.84], [-0.0, -0.0, 12.64], [-10.15, -14.21, 12.64], [-10.15, -14.2, 15.51], [-4.06, -16.23, 15.62], [-4.15, -16.17, 18.58], [-10.21, -14.11, 18.41], [-8.97, -15.62, 31.67], [-2.36, -1.67, 31.52], [-6.32, -2.61, 30.89], [-11.75, -15.67, 30.75], [-3.54, -2.9, 28.53], [-9.02, -15.95, 28.31], [-0.76, -0.74, 27.65], [-6.28, -2.99, 27.45], [-6.07, -1.0, 25.28], [-3.53, -3.31, 25.12], [-7.44, -15.11, 24.53], [-0.72, -1.06, 24.28], [-4.68, -4.54, 21.91], [-6.16, -1.5, 21.84], [-10.17, -13.32, 21.46], [-7.65, -15.54, 21.36], [-4.91, -10.21, 31.67], [-10.48, -12.5, 31.52], [-6.32, -13.44, 30.89], [-7.69, -10.26, 30.75], [-3.54, -13.72, 28.53], [-4.96, -10.54, 28.31], [-8.88, -11.56, 27.65], [-6.28, -13.82, 27.45], [-6.08, -11.83, 25.27], [-11.65, -14.13, 25.13], [-3.36, -9.71, 24.36], [-8.85, -11.84, 24.22], [-4.69, -15.48, 21.86], [-6.18, -12.34, 21.89], [-6.11, -7.69, 21.35], [-3.69, -10.12, 21.05], [-8.97, -4.8, 31.67], [-6.42, -7.09, 31.52], [-2.26, -8.02, 30.89], [-3.63, -4.85, 30.75], [-7.6, -8.31, 28.53], [-9.02, -5.13, 28.31], [-4.82, -6.15, 27.65], [-2.22, -8.4, 27.45], [-2.0, -6.46, 25.22], [-7.59, -8.73, 25.09], [-7.41, -4.28, 24.53], [-4.77, -6.5, 24.2], [-8.81, -10.16, 21.54], [-2.1, -6.85, 21.72], [-2.03, -2.33, 21.47], [-7.64, -4.62, 21.37]], "relaxed_positions_A": [[-8.12, -12.18, 7.12], [-6.09, -10.15, 6.73], [-6.09, -10.16, 9.7], [-8.12, -12.18, 9.84], [-8.12, -12.18, 12.64], [-6.09, -10.15, 12.64], [-6.08, -10.14, 15.52], [-8.11, -12.19, 15.47], [-8.1, -12.11, 18.28], [-6.15, -10.09, 18.42], [-8.12, -8.12, 7.12], [-6.09, -6.09, 6.73], [-6.09, -6.1, 9.7], [-8.12, -8.12, 9.84], [-8.12, -8.12, 12.64], [-6.09, -6.09, 12.64], [-6.08, -6.09, 15.53], [-8.11, -8.11, 15.43], [-8.17, -8.15, 18.16], [-6.05, -6.26, 18.4], [-8.12, -4.06, 7.12], [-6.09, -2.03, 6.73], [-6.09, -2.04, 9.7], [-8.12, -4.06, 9.84], [-8.12, -4.06, 12.64], [-6.09, -2.03, 12.64], [-6.08, -2.01, 15.6], [-8.11, -4.05, 15.53], [-8.05, -4.16, 18.41], [-6.08, -1.98, 18.54], [-4.06, -12.18, 7.12], [-10.15, -10.15, 6.73], [-10.15, -10.16, 9.7], [-4.06, -12.18, 9.84], [-4.06, -12.18, 12.64], [-10.15, -10.15, 12.64], [-10.14, -10.15, 15.43], [-4.05, -12.18, 15.48], [-4.06, -11.99, 18.32], [-10.06, -10.16, 18.2], [-4.06, -8.12, 7.12], [-2.03, -6.09, 6.73], [-2.03, -6.1, 9.7], [-4.06, -8.12, 9.84], [-4.06, -8.12, 12.64], [-2.03, -6.09, 12.64], [-2.03, -6.07, 15.56], [-4.05, -8.11, 15.46], [-3.97, -8.26, 18.28], [-2.05, -6.14, 18.5], [-4.06, -4.06, 7.12], [-2.03, -2.03, 6.73], [-2.03, -2.04, 9.7], [-4.06, -4.06, 9.84], [-4.06, -4.06, 12.64], [-2.03, -2.03, 12.64], [-2.03, -2.03, 15.55], [-4.06, -4.05, 15.58], [-4.15, -4.18, 18.47], [-2.04, -2.09, 18.44], [-4.06, -0.0, 7.12], [-6.09, -14.21, 6.73], [-6.09, -14.22, 9.7], [-4.06, -0.0, 9.84], [-4.06, 0.0, 12.64], [-6.09, -14.21, 12.64], [-6.07, -14.21, 15.54], [-8.11, -16.23, 15.54], [-8.07, -16.14, 18.43], [-6.04, -14.07, 18.43], [-8.12, -0.0, 7.12], [-10.15, -14.21, 6.73], [-10.15, -14.22, 9.7], [-8.12, -0.0, 9.84], [0.0, 0.0, 12.64], [-10.15, -14.21, 12.64], [-10.16, -14.22, 15.54], [-4.06, -16.25, 15.57], [-4.11, -16.17, 18.47], [-10.18, -14.12, 18.44], [-9.01, -15.58, 31.74], [-2.39, -1.63, 31.58], [-6.35, -2.57, 30.96], [-11.79, -15.63, 30.82], [-3.58, -2.85, 28.6], [-9.06, -15.91, 28.38], [-0.79, -0.69, 27.71], [-6.32, -2.95, 27.51], [-6.11, -0.99, 25.35], [-3.56, -3.27, 25.13], [-7.48, -15.1, 24.59], [-0.75, -1.05, 24.32], [-4.75, -4.55, 21.97], [-6.17, -1.52, 21.82], [-10.15, -13.35, 21.45], [-7.65, -15.61, 21.44], [-4.95, -10.17, 31.74], [-10.51, -12.46, 31.58], [-6.35, -13.39, 30.96], [-7.73, -10.22, 30.82], [-3.58, -13.68, 28.6], [-5.0, -10.5, 28.38], [-8.91, -11.52, 27.71], [-6.32, -13.77, 27.51], [-6.12, -11.82, 25.32], [-11.69, -14.12, 25.15], [-3.4, -9.69, 24.46], [-8.9, -11.86, 24.28], [-4.72, -15.5, 21.91], [-6.19, -12.37, 21.89], [-6.11, -7.73, 21.39], [-3.67, -10.12, 21.14], [-9.01, -4.75, 31.74], [-6.45, -7.04, 31.58], [-2.29, -7.98, 30.96], [-3.67, -4.8, 30.82], [-7.64, -8.27, 28.6], [-9.06, -5.08, 28.38], [-4.85, -6.11, 27.71], [-2.26, -8.36, 27.51], [-2.04, -6.43, 25.3], [-7.63, -8.71, 25.1], [-7.45, -4.26, 24.6], [-4.79, -6.48, 24.25], [-8.83, -10.16, 21.69], [-2.12, -6.85, 21.74], [-2.04, -2.37, 21.48], [-7.67, -4.66, 21.43]], "largest_force_eV_per_A": 0.017}, "run_times": ["structure search with the learned potential PET-MAD and D3 (128 atoms): 109 s on 16 vCPUs (AMD EPYC).", "r²SCAN+rVV10 relaxation of a slab in our DFT code, 3 runs (48 to 128 atoms): 57 to 420 s each on 16 vCPUs (AMD EPYC, Intel Xeon).", "r²SCAN+rVV10 single point of a slab in our DFT code, 3 runs (48 to 128 atoms): 62 to 243 s each on 16 vCPUs (Intel Xeon)."]}